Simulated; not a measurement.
{"formula": "LiSrBi", "space_group": "Pnma", "property": "effective masses", "method": {"name": "r²SCAN+rVV10 without spin–orbit coupling or phonons, as the bare bands' conductivity masses, averaged over each edge's carriers at 300 K", "program": "The DFT code and BoltzTraP2 26.3.1", "known_error": "In our tests on two lead chalcogenides, of whose gaps spin–orbit coupling takes much, masses without it were about four times the measured ones or more."}, "notes": ["A carrier's mass is the harmonic mean over directions.", "The distance to the next band is the least at one k-point, among the states within 0.1 eV of the edge.", "The remaining notes are on the crystal's structure and ground state.", "The ground state's two gaps alone don't show whether spin–orbit coupling has inverted the bands.", "Without spin–orbit coupling, the gap in r²SCAN+rVV10 of a compound of Pb, Bi or Po can be far wider than the real one, as it is in PbTe and Bi₂Te₃.", "With spin–orbit coupling a gap in r²SCAN+rVV10 is usually too narrow, unless the bands are inverted, so it needn't be nearer the real one than the gap without."], "caution": "Some of these results are doubtful; see the notes after them.", "values": {"electron_mass_mₑ": 0.43, "electron_masses_by_direction_mₑ": {"along b": 0.2, "along a": 0.93, "along c": 1.1}, "electron_density_of_states_mass_mₑ": 0.72, "effective_density_of_conduction_states_at_300_K_per_cm3": 1.5e+19, "conduction_bottom_at": "Γ", "distance_to_the_next_conduction_band_eV": 0.0, "hole_mass_mₑ": 0.28, "hole_masses_by_direction_mₑ": {"along a": 0.14, "along c": 0.51, "along b": 0.81}, "hole_density_of_states_mass_mₑ": 0.38, "effective_density_of_valence_states_at_300_K_per_cm3": 5.9e+18, "valence_top_at": "Γ", "distance_to_the_next_valence_band_eV": 0.06}, "structure": {"cell": {"a": 8.148, "b": 4.894, "c": 8.594}, "sites": [["Li", "4c", 0.1589, 0.25, 0.0753], ["Sr", "4c", 0.0038, 0.25, 0.7077], ["Bi", "4c", 0.276, 0.25, 0.4062]], "relaxed_in": "r²SCAN+rVV10", "starting_structure": "a calculated one from the Materials Project"}, "ground_state": {"method": "r²SCAN+rVV10", "program": "dft", "energy_above_hull_meV_per_atom": 0, "magnetic_order": "none"}, "notes_on_the_results": {"notes": ["Spin–orbit coupling, which is left out, takes much of HSE06's gap, so the real masses may be far from these, and even several times lighter.", "Spin–orbit coupling may invert these bands, which would make these masses false.", "The remaining notes are on the crystal's structure and ground state.", "Only estimates put some other structures of this formula higher, so one may still be lower. They rest partly on a stored DFT result in the DFT code's r²SCAN, shifted by a fit to the scale of the DFT code's r²SCAN+rVV10, and partly on a structure that a learned potential relaxed, and DFT didn't."]}, "run_times": {"this_property": ["r²SCAN+rVV10 single point with band energies, 6 runs (12 atoms, 72 k-points): from 9 s (bands at 39 k-points) to 18 s (bands at 320 k-points) on 16 vCPUs (AMD EPYC), summing to 85 s.", "BoltzTraP2, band interpolation and Boltzmann transport (12 atoms, 5 bands, 675 irreducible k-points): 8 s on 4 vCPUs (AMD EPYC).", "Together these used 23 vCPU-minutes."]}}